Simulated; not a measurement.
{"formula": "MnNbMoO6", "space_group": "P4_2nm", "property": "band gap and magnetic moments under pressure", "method": {"name": "r²SCAN+U (U = 1.7 eV on Mn and 2.7 eV on Mo), from cells of slightly less and more volume with the shape and atoms relaxed, at 0 K", "program": "dft", "known_error": "In our tests of r²SCAN on nine mostly stiff crystals without moments, the gap's dE/d ln V was on average 1.0 eV from the measured one and its dE/dP 7 meV per GPa, though a soft crystal's error per GPa can be many times that, and those tests say nothing of a magnet's slopes."}, "notes": ["The remaining notes are on the crystal's structure and ground state.", "The gap in r²SCAN+U may be too narrow, but a U on Mo or W can also open a gap in a crystal that is really a metal.", "r²SCAN+U can choose the wrong magnetic order, or give one to a crystal that really has none."], "values": {"gap_slope_with_pressure_meV_per_GPa": -37.8, "gap_slope_with_log_volume_eV": 6.83, "least_direct_gap_slope_with_log_volume_eV": 6.6, "log_moment_slope_with_log_volume": 0.16, "hydrostatic_bulk_modulus_GPa": 181}, "structure": {"cell": {"a": 4.697, "c": 9.436}, "sites": [["Mn", "2a", 0, 0, 0], ["Nb", "2a", 0, 0, 0.3413], ["Mo", "2a", 0, 0, 0.6666], ["O", "4c", 0.1898, 0.1898, 0.499], ["O", "4c", 0.2081, 0.2081, 0.8225], ["O", "4c", 0.215, 0.215, 0.1787]], "relaxed_in": "r²SCAN+U (U = 1.7 eV on Mn and 2.7 eV on Mo)", "starting_structure": "a calculated one from the Alexandria database"}, "ground_state": {"method": "r²SCAN+U", "program": "dft", "energy_above_hull_meV_per_atom": 52, "band_gap_eV": 0.98, "magnetic_order": "antiferromagnetic"}, "notes_on_the_results": {"notes": ["With 2% less and more volume (steps of 0.02 in ln V), and the shape and atoms relaxed, in the same magnetic order, the pressure changes by +3.77 and −3.46 GPa, which is a bulk modulus of 181 GPa. Each 1% of volume changes a by 0.36% and c by 0.29%.", "The r²SCAN+U gap changes by −136 meV when squeezed and by +137 meV when stretched, so dE/d ln V is 6.83 eV and dE/dP is −37.8 meV per GPa.", "The least direct gap changes by −134 meV when squeezed and by +130 meV when stretched, so its dE/d ln V is 6.60 eV and its dE/dP is −36.6 meV per GPa.", "The integral of the spin density's size, which is 0.67 μB per atom, changes by −0.33% when squeezed and by +0.33% when stretched, so d ln m/d ln V is 0.16."]}, "run_times": {"this_property": ["r²SCAN+U relaxation in a fixed cell, 5 runs (36 atoms, 100 k-points, spin-polarised): from 34 s (2 steps) to 83 s (7 steps) on 16 vCPUs (AMD EPYC), summing to 4.5 min.", "r²SCAN+U single point with band energies, 3 runs (36 atoms, 100 k-points, bands at 33 k-points, spin-polarised): 44 to 55 s each on 16 vCPUs (AMD EPYC), summing to 2.4 min.", "Together these used 1.8 vCPU-hours."]}}